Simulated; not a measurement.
{"material": "amorphous SiO₂/largely crystalline HfO₂ with an oxide layer of 75% B and 25% Sm", "family": "dipole layers between amorphous silica and largely crystalline hafnia", "design": {"dopant": "Sm", "codopant": "B", "share": 75}, "added_cations_1e14_per_cm2": {"B": 5.44, "Sm": 1.81}, "method": "Learned potentials made this structure. NEP89 quenched the two films, and PET-MAD relaxed them, and then, with every mass set to 25 u, melted the middle of the stack at 5000 K, held it at 3200 K for 4.5 ps, cooled it to 1400 K in 9 ps and then to 100 K, and relaxed it. r²SCAN in our DFT code at 500 eV (PAW, Γ point, dipole correction) then relaxed it for up to 12 steps, towards 0.12 eV/Å. Atoms tagged 0 stayed where the potentials put them, and those tagged 2 moved as one body. The undoped stacks' and crystalline oxides' values were calculated beforehand in our DFT code, with the same PAW files. A threshold shift is the vacuum step of a blank, which is the same stack with a layer of HfO₂, less this stack's. The learned potential is poor for open 4f shells, so it melted Y in place of Sm, and only the DFT relaxation tells the two apart. There Sm is trivalent, with its 4f electrons held in the core, so their levels are left out of the gap.", "check_against_measurements": "This method missed its check: for six elements, differences between mean shifts were 0.32 V off, where 0.25 was allowed and predicting no change gives 0.44. That supports a large change's direction, and not its size. The other quantities are unchecked. No measured shift was compared for B. No measured shift was compared for Sm.", "limits": "There is no silicon channel, gate metal or fixed charge, and the layer was put at the interface by hand. The potentials have no explicit long-range electrostatics. PET-MAD's energies favour large dipoles more than r²SCAN's do, so it probably exaggerates differences between layers. The slab's free faces can set its gap. The melt's height is fixed by an assumed volume for each oxide, which the added thickness mostly repeats.", "note": "This is one small glass. Its step scatters from glass to glass by 0.6 to 1.2 V, depending on the layer, so only the mean of many is a prediction. A state's shares are as our DFT code divides it among the atoms, and another division would give other shares.", "caution": "Some of these results are doubtful; see the notes after them.", "zero_of_the_shifts": "The blank only adds HfO₂ to HfO₂, which should shift nothing, yet its vacuum step lies 0.26 ± 0.05 V from that of the stack with no layer, for an unknown cause. So the zero of these shifts is unsure by about that much, and those from the blank were mostly more negative than the measured ones. This layer's mean shift is negative from the blank and positive from the stack with no layer, so the calculation doesn't show which way it moves a threshold.", "threshold_shift_of_all_cells_V": {"mean": -0.208, "standard_error": 0.078, "cells": 127, "mean_from_the_stack_with_no_layer": 0.052}, "r2SCAN": {"vacuum_step_hafnia_less_silica_eV": -1.054, "slab_gap_eV": 3.961, "highest_filled_state_shares": {"O": 0.96, "Si": 0.0, "Hf": 0.04, "B": 0.0, "Sm": 0.01}, "lowest_empty_state_shares": {"O": 0.41, "Si": 0.0, "Hf": 0.57, "B": 0.01, "Sm": 0.02}, "threshold_shift_V": -0.945, "largest_force_left_eV_per_angstrom": 0.112, "dopants": {"B": {"effective_coordination_number": 2.93, "oxygen_bond_angstrom": 1.369, "share_of_its_oxygens_on_Si": 0.27, "share_of_its_oxygens_on_Hf": 0.53}, "Sm": {"effective_coordination_number": 5.18, "oxygen_bond_angstrom": 2.337, "share_of_its_oxygens_on_Si": 0.0, "share_of_its_oxygens_on_Hf": 0.8}}, "Si_O_Si_bridges": 46, "oxygens_on_one_Si": 4, "O_O_bonds": 0}, "HSE06_on_that_structure": {"vacuum_step_hafnia_less_silica_eV": -1.153, "slab_gap_eV": 5.031}, "structure_from_the_learned_potentials": {"cell_angstrom": [10.5, 10.5, 29.0], "elements": "O O O O Si O O Si O O O Si O O Si O O Si O O O O O O O O O O Si O Si O Si O O Si O Si O O O O Si O Si O O Si O O Si Si Si O O Si O O O O O Si Si O Si Si O Si Si Si O O O O O O O O O O O Hf Hf O Hf Hf O O O O O O O O O O O O O Hf O Hf O Hf O O O Hf O O O O Hf O O O O O Hf O Hf O Hf Hf Hf Hf Hf Hf Hf Hf O O O Hf Hf O O Hf O O O Hf O Hf B O O O O B O O Sm O O Sm B O O B O B O B", "tags": "10111101010011110011001101001001100010001001010101010111000000010100100111211111222121211122212122222212121112221111221211211111212212222222111211111111111111111111", "positions_angstrom": [[1.134, 2.052, 9.805], [8.316, 8.392, 5.504], [6.287, 7.619, 13.56], [1.856, 0.763, 11.933], [1.52, 2.262, 11.362], [8.888, 4.766, 12.297], [6.318, 6.711, 5.325], [4.125, 3.494, 10.462], [1.421, 1.264, 5.579], [6.436, 0.761, 10.367], [6.534, 1.057, 6.004], [5.37, 5.598, 6.017], [4.187, 9.875, 10.3], [4.145, 4.857, 9.567], [8.845, 9.026, 11.562], [0.228, 2.887, 12.106], [9.181, 1.003, 5.645], [1.27, 0.757, 8.876], [7.861, 10.093, 12.246], [8.171, 2.199, 11.844], [0.269, 9.429, 5.78], [5.67, 9.144, 5.812], [8.844, 7.554, 12.247], [3.427, 7.448, 9.261], [2.613, 5.385, 7.62], [6.829, 6.124, 11.454], [7.86, 4.992, 8.181], [8.038, 2.604, 7.362], [5.666, 6.687, 12.426], [3.978, 0.631, 5.78], [2.709, 4.539, 6.236], [9.158, 6.188, 10.1], [3.658, 8.366, 10.605], [3.137, 3.019, 6.533], [5.168, 0.045, 8.077], [8.206, 8.943, 8.404], [1.244, 9.91, 9.714], [0.126, 0.5, 6.163], [1.202, 4.577, 5.644], [2.591, 0.856, 7.949], [2.761, 3.306, 11.36], [9.595, 8.329, 7.826], [6.825, 8.054, 6.087], [4.661, 7.535, 11.53], [2.78, 1.459, 6.448], [4.355, 2.091, 9.656], [8.992, 4.563, 5.842], [8.443, 6.155, 11.558], [10.44, 6.802, 5.851], [4.973, 5.387, 13.153], [10.389, 5.257, 6.324], [1.329, 9.829, 11.339], [3.793, 6.082, 8.461], [10.341, 9.562, 11.844], [9.34, 3.629, 9.961], [7.114, 0.962, 11.831], [3.939, 5.173, 5.348], [8.042, 10.459, 7.839], [7.034, 8.044, 7.716], [0.086, 0.824, 7.775], [4.993, 6.322, 7.418], [9.786, 8.22, 6.21], [7.77, 4.099, 6.832], [8.34, 8.933, 10.008], [9.235, 4.966, 9.051], [5.02, 0.587, 9.592], [6.305, 4.276, 6.173], [5.329, 0.082, 6.454], [9.268, 3.348, 11.563], [7.97, 1.132, 6.727], [10.423, 5.112, 7.959], [2.338, 8.584, 11.546], [4.337, 3.606, 20.052], [9.887, 7.256, 20.034], [5.763, 7.081, 23.62], [4.614, 6.848, 20.021], [1.731, 7.204, 15.994], [9.829, 3.506, 20.028], [1.934, 6.52, 19.814], [6.894, 9.118, 15.169], [8.526, 1.83, 21.858], [1.806, 8.826, 23.247], [4.392, 0.078, 22.148], [5.295, 3.588, 11.602], [9.64, 3.58, 22.147], [6.466, 5.652, 19.647], [5.804, 5.324, 21.664], [8.599, 6.412, 16.375], [5.341, 5.268, 18.098], [10.277, 8.97, 18.116], [8.205, 7.076, 23.673], [2.954, 0.077, 23.671], [3.277, 5.328, 21.859], [1.899, 10.345, 19.888], [0.513, 7.079, 23.619], [1.638, 3.932, 19.111], [5.763, 3.577, 23.622], [0.556, 8.826, 21.662], [2.954, 3.577, 23.675], [1.805, 5.327, 23.247], [8.205, 0.077, 23.671], [7.058, 8.826, 23.248], [0.174, 5.32, 15.774], [1.806, 1.825, 23.247], [7.539, 1.433, 18.59], [0.554, 5.328, 21.661], [4.9, 0.121, 19.971], [3.388, 5.21, 19.116], [6.953, 3.614, 19.708], [3.277, 1.829, 21.858], [8.528, 8.827, 21.858], [8.525, 5.328, 21.857], [9.077, 0.185, 17.996], [5.963, 1.199, 12.923], [3.11, 2.742, 15.66], [5.307, 1.304, 15.205], [8.204, 3.579, 23.674], [5.804, 1.819, 21.665], [1.012, 1.552, 19.564], [0.553, 1.818, 21.663], [3.798, 1.008, 16.585], [3.07, 8.32, 18.45], [7.056, 1.826, 23.249], [5.061, 8.799, 19.149], [1.217, 8.529, 19.54], [0.233, 5.378, 19.608], [8.539, 3.274, 18.502], [8.778, 7.419, 18.128], [4.391, 3.578, 22.151], [5.678, 2.022, 19.466], [2.954, 7.077, 23.672], [5.805, 8.825, 21.664], [10.18, 1.943, 17.902], [9.642, 0.078, 22.146], [7.057, 5.327, 23.249], [3.277, 8.827, 21.858], [0.514, 3.579, 23.617], [4.392, 7.079, 22.148], [5.764, 0.078, 23.62], [0.513, 0.078, 23.619], [6.925, 7.588, 19.156], [3.329, 8.391, 16.416], [2.772, 10.055, 15.681], [9.642, 7.078, 22.146], [0.816, 6.378, 16.478], [8.886, 4.021, 16.639], [2.99, 4.954, 17.165], [8.497, 5.434, 18.895], [5.026, 2.406, 17.652], [6.033, 8.121, 14.811], [8.51, 0.235, 16.003], [5.509, 3.3, 13.984], [1.469, 3.349, 16.839], [4.836, 9.724, 17.398], [7.758, 9.091, 17.407], [4.759, 4.077, 16.232], [9.302, 5.256, 16.23], [4.964, 7.645, 15.519], [9.822, 0.343, 19.953], [7.686, 9.668, 16.11], [2.289, 1.578, 17.906], [5.601, 1.857, 14.051], [0.331, 6.419, 17.79], [5.263, 4.077, 12.867]]}, "structure_after_r2SCAN": {"cell_angstrom": [10.5, 10.5, 29.0], "elements": "O O O O Si O O Si O O O Si O O Si O O Si O O O O O O O O O O Si O Si O Si O O Si O Si O O O O Si O Si O O Si O O Si Si Si O O Si O O O O O Si Si O Si Si O Si Si Si O O O O O O O O O O O Hf Hf O Hf Hf O O O O O O O O O O O O O Hf O Hf O Hf O O O Hf O O O O Hf O O O O O Hf O Hf O Hf Hf Hf Hf Hf Hf Hf Hf O O O Hf Hf O O Hf O O O Hf O Hf B O O O O B O O Sm O O Sm B O O B O B O B", "tags": "10111101010011110011001101001001100010001001010101010111000000010100100111211111222121211122212122222212121112221111221211211111212212222222111211111111111111111111", "positions_angstrom": [[1.127, 2.048, 9.808], [8.316, 8.392, 5.504], [6.244, 7.671, 13.592], [1.876, 0.767, 11.925], [1.526, 2.262, 11.362], [8.922, 4.779, 12.295], [6.318, 6.711, 5.325], [4.124, 3.5, 10.453], [1.421, 1.264, 5.579], [6.478, 0.762, 10.327], [6.534, 1.057, 6.004], [5.37, 5.598, 6.017], [4.228, 9.857, 10.309], [4.142, 4.847, 9.542], [8.846, 9.042, 11.559], [0.235, 2.884, 12.115], [9.181, 1.003, 5.645], [1.27, 0.757, 8.876], [7.864, 10.113, 12.238], [8.174, 2.216, 11.827], [0.269, 9.429, 5.78], [5.67, 9.144, 5.812], [8.865, 7.573, 12.25], [3.42, 7.448, 9.259], [2.613, 5.385, 7.62], [6.844, 6.14, 11.522], [7.86, 4.992, 8.181], [8.038, 2.604, 7.362], [5.666, 6.719, 12.462], [3.978, 0.631, 5.78], [2.709, 4.539, 6.236], [9.139, 6.192, 10.096], [3.664, 8.36, 10.608], [3.137, 3.019, 6.533], [5.168, 0.045, 8.077], [8.206, 8.943, 8.404], [1.264, 9.908, 9.709], [0.126, 0.5, 6.163], [1.202, 4.577, 5.644], [2.591, 0.856, 7.949], [2.761, 3.312, 11.351], [9.595, 8.329, 7.826], [6.825, 8.054, 6.087], [4.644, 7.487, 11.518], [2.78, 1.459, 6.448], [4.365, 2.08, 9.68], [8.992, 4.563, 5.842], [8.46, 6.17, 11.572], [10.44, 6.802, 5.851], [4.983, 5.411, 13.219], [10.389, 5.257, 6.324], [1.339, 9.836, 11.335], [3.793, 6.082, 8.461], [10.34, 9.592, 11.814], [9.359, 3.636, 9.963], [7.119, 0.98, 11.809], [3.939, 5.173, 5.348], [8.042, 10.459, 7.839], [7.034, 8.044, 7.716], [0.086, 0.824, 7.775], [4.993, 6.322, 7.418], [9.786, 8.22, 6.21], [7.77, 4.099, 6.832], [8.332, 8.927, 10.008], [9.235, 4.966, 9.051], [5.042, 0.582, 9.597], [6.305, 4.276, 6.173], [5.329, 0.082, 6.454], [9.277, 3.356, 11.563], [7.97, 1.132, 6.727], [10.423, 5.112, 7.959], [2.348, 8.595, 11.549], [3.978, 4.047, 19.803], [9.512, 7.682, 19.793], [5.397, 7.515, 23.388], [4.248, 7.264, 19.796], [1.417, 7.689, 15.804], [9.466, 3.922, 19.79], [1.553, 6.956, 19.579], [6.553, 9.485, 14.96], [8.16, 2.263, 21.625], [1.44, 9.26, 23.014], [4.026, 0.511, 21.915], [5.29, 3.674, 11.578], [9.274, 4.013, 21.914], [6.09, 6.071, 19.423], [5.438, 5.758, 21.432], [8.206, 6.804, 16.142], [4.969, 5.71, 17.863], [9.915, 9.384, 17.892], [7.839, 7.509, 23.44], [2.588, 0.511, 23.438], [2.911, 5.762, 21.626], [1.531, 10.79, 19.669], [0.147, 7.513, 23.386], [1.271, 4.38, 18.888], [5.397, 4.011, 23.389], [0.19, 9.259, 21.429], [2.588, 4.011, 23.442], [1.439, 5.761, 23.014], [7.839, 0.51, 23.438], [6.692, 9.26, 23.015], [-0.177, 5.9, 15.401], [1.44, 2.259, 23.014], [7.18, 1.854, 18.41], [0.188, 5.762, 21.428], [4.526, 0.573, 19.742], [3.004, 5.645, 18.871], [6.584, 4.046, 19.464], [2.911, 2.262, 21.625], [8.162, 9.26, 21.625], [8.159, 5.762, 21.624], [8.699, 0.6, 17.794], [5.92, 1.227, 12.832], [2.797, 3.137, 15.38], [4.868, 1.271, 14.952], [7.838, 4.012, 23.442], [5.438, 2.253, 21.432], [0.652, 1.992, 19.337], [0.187, 2.252, 21.43], [3.429, 1.448, 16.38], [2.707, 8.758, 18.256], [6.69, 2.259, 23.016], [4.699, 9.226, 18.967], [0.849, 8.975, 19.323], [-0.128, 5.812, 19.371], [8.188, 3.7, 18.288], [8.408, 7.827, 17.892], [4.025, 4.012, 21.918], [5.311, 2.459, 19.211], [2.588, 7.511, 23.439], [5.439, 9.259, 21.432], [9.813, 2.327, 17.677], [9.276, 0.512, 21.913], [6.691, 5.761, 23.016], [2.911, 9.261, 21.625], [0.148, 4.013, 23.384], [4.026, 7.513, 21.915], [5.398, 0.512, 23.388], [0.147, 0.511, 23.386], [6.567, 8.007, 18.93], [3.025, 8.832, 16.23], [2.343, 10.47, 15.581], [9.276, 7.512, 21.913], [0.474, 6.859, 16.212], [8.787, 4.456, 16.456], [2.587, 5.417, 16.916], [8.118, 5.848, 18.661], [4.732, 2.827, 17.349], [5.787, 8.395, 14.681], [8.051, 0.728, 15.794], [5.469, 3.298, 13.943], [1.009, 3.784, 16.525], [4.511, 10.101, 17.208], [7.422, 9.507, 17.173], [4.416, 4.631, 15.908], [9.017, 5.726, 15.981], [4.637, 7.99, 15.294], [9.45, 0.757, 19.733], [7.303, 10.11, 15.89], [1.942, 2.056, 17.706], [5.426, 1.857, 13.933], [-0.05, 6.794, 17.516], [5.261, 4.101, 12.859]]}, "notes_on_the_results": {"known_limit": "Where our DFT code holds a lanthanide's 4f shell in the core, it uses pslibrary's PAW files with an added f projector. That projector was set by agreement with VASP, so a repeat in VASP isn't wholly independent. "}, "run_times": ["melt and quench of 2 cells with the learned potential PET-MAD, 64 runs (164 atoms): 2,184 to 7,458 s each on 4 vCPUs (AMD EPYC, Intel Xeon).", "r²SCAN relaxation in our DFT code, 128 runs (164 atoms): 127 to 865 s each on 16 vCPUs (AMD EPYC, Intel Xeon).", "HSE06 single point in our DFT code, 4 runs (164 atoms): 640 to 742 s each on 16 vCPUs (AMD EPYC, Intel Xeon)."]}